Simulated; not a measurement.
{"formula": "SrIn2O4", "space_group": "Pnma", "property": "an insulator's band gap by Slater's half-occupation idea, a semilocal stand-in for GW", "method": {"name": "the DFT-1/2 method, starting from the crystal as relaxed in r²SCAN", "program": "VASP 6.6.1; Quantum ESPRESSO 7.5 for the free atoms' tabulated potentials", "run_in": "PBEsol-1/2", "in_general": "Ferreira, Marques and Teles's method (2008) adds to PBEsol the change in an atom's potential on losing half an electron, cut off to give the widest gap. It is self-consistent, without spin–orbit coupling. Against Tran and Blaha's measured gaps (2017), ours average 0.3 eV too wide for 32 semiconductors (at worst 1.0), and too narrow for five wide-gap oxides (0.5), seven wide-gap halides (1.0), and copper(I) oxide and halides (0.9). Quantum ESPRESSO's atomic code gives that change in the potential, and VASP the levels. Our own scripts trim the change, add it to the PAW data, choose the shells and radii, and find the band edges.", "caveats": ["Its base functional and its rule for d shells were kept here partly because the alternatives overshot measured gaps further, and this crystal may have been among those compared."]}, "caution": "Some of these results are doubtful; see the notes after them.", "structure": {"cell": {"a": 9.85, "b": 3.276, "c": 11.531}, "sites": [["Sr", "4c", 0.2442, 0.25, 0.1526], ["In", "4c", 0.0695, 0.25, 0.3887], ["In", "4c", 0.0812, 0.25, 0.8939], ["O", "4c", 0.0805, 0.25, 0.5745], ["O", "4c", 0.2933, 0.25, 0.8334], ["O", "4c", 0.3792, 0.25, 0.5211], ["O", "4c", 0.4773, 0.25, 0.2828]], "relaxed_in": "r²SCAN", "starting_structure": "a measured one from the Crystallography Open Database"}, "values": {"band_gap_in_PBEsol-1/2_in_eV": 3.97, "excess_of_the_least_direct_gap_over_the_band_gap_in_PBEsol-1/2_in_eV": 0}, "notes_on_the_results": {"notes": ["Band gap in PBEsol-1/2, by VASP, on the structure that r²SCAN gave: 3.97 eV, direct, at Γ.", "In plain PBEsol, the valence top's projection on the atoms' orbitals is 88% O p. Half an electron was taken from O 2p.", "The radius was scanned on a coarser k-mesh, where plain PBEsol gives a gap of 1.93 eV. With O 2p's potential cut off at 1.24, 1.45 and 1.70 Å, the gap is 3.72, 3.97 and 3.73 eV, so 1.45 Å was taken.", "With the correction, In 4d holds 12% of the top on that mesh, short of the quarter from which a shell is corrected. Correcting it too would give 4.23 eV there, in place of 3.97. That threshold is only a convention, and a like crystal may fall on its other side.", "With the correction, the projection is 86% O p and 13% In d at the valence top, and 51% In s, 21% O s and 18% Sr s at the conduction bottom.", "Band gap in r²SCAN itself, by our DFT code in the ground state: 2.59 eV, indirect, from a point near k = (0, 0.19, 0.41) to Γ. Here k is in the reciprocal axes of the conventional cell."]}, "run_times": {"this_calculation": ["VASP, PBEsol-1/2 ground state and band-edge search, with the coarser runs that choose the correction (28 atoms, 24 k-points): 25 min on 16 vCPUs (Intel Xeon)."]}}